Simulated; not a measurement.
{"formula": "LiSr2CoN2", "space_group": "P4_2/mnm", "property": "dielectric response", "method": {"name": "r²SCAN finite displacements for the vibrations and the Born charges, by forces and Berry phases, and HSE06 perturbation theory for the electronic permittivity, at 0 K, in its magnetic order", "program": "dft", "known_error": "In our tests of this method on magnetic insulators in which HSE06 gave a value, most of them with a U, the electronic permittivity was typically 5% from the measured one (12 crystals, whose mean errors reached 10%), and the static one typically 7% (15, many measured at room temperature, whose mean errors reached 21%)."}, "notes": ["Perturbation theory here doesn't take r²SCAN with spin, so the electronic permittivity is HSE06's, on the same structure.", "The indices and the reflectance, at normal incidence, hold well below the gap and above the vibrations, and the polarisability is by Clausius and Mossotti's relation. A single permittivity is a mean over directions, and the single index and the reflectance follow from the mean electronic permittivity. The principal indices are listed lowest first, and the birefringence is their spread.", "Tensors have x along a and y in the plane of a and b, and a Born tensor is that of the atom at its site's listed position, with a row for each direction of the field.", "The listed frequencies are harmonic, at Γ and transverse, with each degenerate set given once. Stability away from Γ wasn't calculated.", "The remaining notes are on the crystal's structure and ground state.", "r²SCAN can choose the wrong magnetic order, or give one to a crystal that really has none."], "caution": "Some of these results are doubtful; see the notes after them.", "structure": {"cell": {"a": 5.381, "c": 7.329}, "sites": [["Li", "2a", 0, 0, 0], ["Sr", "4d", 0, 0.5, 0.25], ["Co", "2b", 0, 0, 0.5], ["N", "4f", 0.2644, 0.2644, 0]], "relaxed_in": "r²SCAN", "starting_structure": "a calculated one from the Materials Project"}, "values": {"static_permittivity": 15.2, "electronic_permittivity": 5.71, "ionic_permittivity": 9.46, "refractive_index": 2.39, "principal_refractive_indices": [2.362, 2.362, 2.443], "birefringence": 0.081, "reflectance_below_the_gap": 0.168, "electronic_polarisability_Å3_per_formula_unit": 15.5, "static_permittivity_tensor": [[13.2, 0, 0], [0, 13.2, 0], [0, 0, 19.1]], "electronic_permittivity_tensor": [[5.58, 0, 0], [0, 5.58, 0], [0, 0, 5.97]], "born_charges_e": [{"site": "Li", "mean": 1.47, "tensor": [[1.45, 0.01, 0], [0.01, 1.45, 0], [0, 0, 1.51]]}, {"site": "Sr", "mean": 2.18, "tensor": [[2.0, 0.2, 0], [-0.2, 2.0, 0], [0, 0, 2.52]]}, {"site": "Co", "mean": -1.16, "tensor": [[-0.36, -2.27, 0], [-2.27, -0.36, 0], [0, 0, -2.75]]}, {"site": "N", "mean": -2.33, "tensor": [[-2.55, -0.85, 0], [-0.85, -2.55, 0], [0, 0, -1.9]]}], "infrared_active_frequencies_cm-1": [122, 138, 146, 167, 265, 276, 355, 370, 483, 653], "permittivity_that_each_adds": [0.04, 1.42, 3.63, 2.26, 0.01, 0.01, 0.76, 0.62, 0.07, 0.64], "other_optical_frequencies_cm-1": [113, 114, 143, 153, 164, 203, 266, 273, 302, 338, 383, 662, 683], "highest_polar_longitudinal_frequency_cm-1": 715}, "ground_state": {"method": "r²SCAN", "program": "dft", "energy_above_hull_meV_per_atom": 0, "magnetic_order": "ferromagnetic"}, "notes_on_the_results": {"notes": ["Of the 9.46 that the ions add to the mean permittivity, 3.63 comes from the vibration at 146 cm⁻¹ (kinetic energy 69% Co, 19% Sr and 11% Li), 2.26 from that at 167 cm⁻¹ (61% Co and 36% Sr) and 1.42 from that at 138 cm⁻¹ (52% Sr, 26% Co and 14% N). The polar vibrations' mean frequency, weighted by what each adds and taken over inverse squares, is 167 cm⁻¹.", "The lowest optical vibration's kinetic energy is 99% Sr, and the highest one's 100% N.", "Where the gap without exact exchange is narrow or closed, as it is here, HSE06's electronic permittivity can be far off.", "The structure's symmetry forbids piezoelectricity.", "For comparison, the crystal was relaxed again and calculated wholly in PBEsol, with a U of 3.32 eV on Co. Its volume there is 2.2% smaller. Its gap on the k-mesh is then 0.48 eV. That gives a mean electronic permittivity of 7.02 and a static one of 14.8, with the lowest vibration at 114 cm⁻¹. That relaxation, and any run in PBEsol with phonons or Berry phases, count in this record's times, but not in its values.", "The remaining notes are on the crystal's structure and ground state.", "Without a U, the gap in r²SCAN of a compound with moments on an open d shell can be several times too narrow."]}, "run_times": {"this_property": ["r²SCAN finite-difference Γ-point phonons with their ground state (12 atoms, 245 k-points, spin-polarised): 4.8 min on 16 vCPUs (Intel Xeon).", "r²SCAN single point with Berry-phase polarisation (12 atoms, 245 k-points, spin-polarised): 24 s on 4 vCPUs (Intel Xeon).", "r²SCAN single point with Berry-phase polarisation, 9 runs (12 atoms, 245 k-points, spin-polarised): 17 to 37 s each on 16 vCPUs (Intel Xeon), summing to 3.7 min.", "HSE06 single point (12 atoms, 36 k-points, spin-polarised): 20 s on 16 vCPUs (Intel Xeon).", "HSE06 DFPT permittivity and Born charges with their ground state (12 atoms, 36 k-points, further k-points of its own for the field's response, spin-polarised): 2.7 min on 32 vCPUs (AMD EPYC).", "PBEsol+U single point, 6 runs (12 atoms, spin-polarised): from 7 s (36 k-points, light settings) to 19 s (256 k-points) on 4 vCPUs (AMD EPYC), summing to 66 s.", "PBEsol+U search for the lowest filling of the orbitals, 2 runs (12 atoms, 18 k-points, spin-polarised, light settings): 4 to 14 s each on 4 vCPUs (AMD EPYC).", "PBEsol+U relaxation (12 atoms, 96 k-points, spin-polarised, 5 steps): 18 s on 4 vCPUs (AMD EPYC).", "PBEsol+U single point with band energies (12 atoms, 245 k-points, bands at 79 k-points, spin-polarised): 15 s on 16 vCPUs (AMD EPYC).", "PBEsol+U single point with band energies (12 atoms, 245 k-points, bands at 3 k-points, spin-polarised): 14 s on 4 vCPUs (AMD EPYC).", "PBEsol+U DFPT Γ-point phonons, permittivity and Born charges with their ground state (12 atoms, 245 k-points, 384-point k-mesh for the density and further k-points of its own for the field's response, spin-polarised): 5.2 min on 16 vCPUs (AMD EPYC).", "Together these used 5.4 vCPU-hours."]}}